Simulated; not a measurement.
{"series": "Ions by the loss of Cl from GeCl(NH2)ₙ, in the gas", "what_changes": "the number of NH2 ligands, n", "about": "These values are gathered from the members' own records, and the series may have further members that aren't given here. A pair of members is compared in the methods that have both. The methods disagree on it if two put it in opposite orders, each by more than any stated margin, and it's otherwise too close to tell if one is within that margin. Signs are counted likewise. A percentage is null where the mean size is within the margin. Agreement between methods doesn't show that they're right.", "quantities": [{"quantity": "the threshold at 0 K of dissociative attachment, with the electron on what is lost, in eV", "methods_and_checks": ["A threshold is the least energy that an electron has to bring for the parts at rest, with no barrier or resonance calculated, and a negative one means that the step gives out energy. Single points in PySCF, in a triple-zeta basis with diffuse functions (quadruple zeta for CCSD(T)), on ωB97X-D3(BJ) structures, with a shared spin–orbit shift and, unless the value is vertical, zero-point energy. A member may never have been made. Each ion has the lowest form that any start reached. Other isomers weren't searched for, and may lie lower. Thresholds of attachment aren't checked against measurements."], "members": [{"member": "e⁻ + GeCl → Ge + Cl⁻", "note": "One determinant may give only part of the spin–orbit lowering of the free Ge, so thresholds that produce it may be too high.", "ωB97M-V": 0.48, "PBE0-D3(BJ)": 0.57, "r²SCAN-D4": 0.6, "B2GP-PLYP-D3(BJ)": 0.52, "CCSD(T)": 0.45}, {"member": "e⁻ + GeCl(NH2) → Ge(NH2) + Cl⁻", "ωB97M-V": 0.61, "PBE0-D3(BJ)": 0.65, "r²SCAN-D4": 0.63, "B2GP-PLYP-D3(BJ)": 0.64, "CCSD(T)": 0.62}, {"member": "e⁻ + GeCl(NH2)2 → Ge(NH2)2 + Cl⁻", "ωB97M-V": -1.61, "PBE0-D3(BJ)": -1.38, "r²SCAN-D4": -1.35, "B2GP-PLYP-D3(BJ)": -1.52, "CCSD(T)": -1.56}, {"member": "e⁻ + GeCl(NH2)3 → Ge(NH2)3 + Cl⁻", "ωB97M-V": 0.69, "PBE0-D3(BJ)": 0.68, "r²SCAN-D4": 0.57, "B2GP-PLYP-D3(BJ)": 0.73, "CCSD(T)": 0.77}], "agreement": {"margin": 0.05, "all methods": {"on_each_member's_sign": {"agree": 4, "disagree": 0}, "on_each_pair's_order": {"agree": 3, "disagree": 1, "too_close_to_tell": 2}}, "PBE0-D3(BJ) against ωB97M-V": {"on_each_member's_sign": {"agree": 4, "disagree": 0}, "on_each_pair's_order": {"agree": 5, "disagree": 0, "too_close_to_tell": 1}, "mean_difference": 0.0875, "mean_absolute_difference_as_percent_of_the_mean_size": 10.9, "mean_absolute_difference_in_changes_between_members_as_percent_of_their_mean_size": 11.0}, "r²SCAN-D4 against ωB97M-V": {"on_each_member's_sign": {"agree": 4, "disagree": 0}, "on_each_pair's_order": {"agree": 3, "disagree": 1, "too_close_to_tell": 2}, "mean_difference": 0.07, "mean_absolute_difference_as_percent_of_the_mean_size": 15.3, "mean_absolute_difference_in_changes_between_members_as_percent_of_their_mean_size": 17.6}, "B2GP-PLYP-D3(BJ) against ωB97M-V": {"on_each_member's_sign": {"agree": 4, "disagree": 0}, "on_each_pair's_order": {"agree": 6, "disagree": 0}, "mean_difference": 0.05, "mean_absolute_difference_as_percent_of_the_mean_size": 5.9, "mean_absolute_difference_in_changes_between_members_as_percent_of_their_mean_size": 2.6}, "CCSD(T) against ωB97M-V": {"on_each_member's_sign": {"agree": 4, "disagree": 0}, "on_each_pair's_order": {"agree": 6, "disagree": 0}, "mean_difference": 0.0275, "mean_absolute_difference_as_percent_of_the_mean_size": 5.0, "mean_absolute_difference_in_changes_between_members_as_percent_of_their_mean_size": 5.3}}}, {"quantity": "the threshold at 0 K of dissociative ionisation, in eV", "methods_and_checks": ["A threshold is the least energy that an electron has to bring for the parts at rest, with no barrier or resonance calculated, and a negative one means that the step gives out energy. Single points in PySCF, in a triple-zeta basis with diffuse functions (quadruple zeta for CCSD(T)), on ωB97X-D3(BJ) structures, with a shared spin–orbit shift and, unless the value is vertical, zero-point energy. A member may never have been made. Each ion has the lowest form that any start reached. Other isomers weren't searched for, and may lie lower. The check that follows covers only the members that are marked as within it. On 16 measured thresholds of dissociative ionisation (of halomethanes, three hydrides and three carbonyls), ωB97M-V is off by a mean of 0.25 eV (2.1%), which passes the limit of 3% that was set beforehand, as do its trends."], "members": [{"member": "e⁻ + GeCl → Ge⁺ + Cl + 2 e⁻", "ωB97M-V": 11.73, "PBE0-D3(BJ)": 11.92, "r²SCAN-D4": 12.12, "B2GP-PLYP-D3(BJ)": 11.75, "CCSD(T)": 11.77}, {"member": "e⁻ + GeCl(NH2) → Ge(NH2)⁺ + Cl + 2 e⁻", "ωB97M-V": 10.95, "PBE0-D3(BJ)": 11.06, "r²SCAN-D4": 11.18, "B2GP-PLYP-D3(BJ)": 10.96, "CCSD(T)": 10.99}, {"member": "e⁻ + GeCl(NH2)2 → Ge(NH2)2⁺ + Cl + 2 e⁻", "ωB97M-V": 10.66, "PBE0-D3(BJ)": 10.68, "r²SCAN-D4": 10.71, "B2GP-PLYP-D3(BJ)": 10.63, "CCSD(T)": 10.69}, {"member": "e⁻ + GeCl(NH2)3 → Ge(NH2)3⁺ + Cl + 2 e⁻", "ωB97M-V": 10.3, "PBE0-D3(BJ)": 10.28, "r²SCAN-D4": 10.35, "B2GP-PLYP-D3(BJ)": 10.25, "CCSD(T)": 10.31}], "agreement": {"margin": 0.05, "all methods": {"on_each_member's_sign": {"agree": 4, "disagree": 0}, "on_each_pair's_order": {"agree": 6, "disagree": 0}}, "PBE0-D3(BJ) against ωB97M-V": {"on_each_member's_sign": {"agree": 4, "disagree": 0}, "on_each_pair's_order": {"agree": 6, "disagree": 0}, "mean_difference": 0.075, "mean_absolute_difference_as_percent_of_the_mean_size": 0.8, "mean_absolute_difference_in_changes_between_members_as_percent_of_their_mean_size": 15.7}, "r²SCAN-D4 against ωB97M-V": {"on_each_member's_sign": {"agree": 4, "disagree": 0}, "on_each_pair's_order": {"agree": 6, "disagree": 0}, "mean_difference": 0.18, "mean_absolute_difference_as_percent_of_the_mean_size": 1.6, "mean_absolute_difference_in_changes_between_members_as_percent_of_their_mean_size": 26.2}, "B2GP-PLYP-D3(BJ) against ωB97M-V": {"on_each_member's_sign": {"agree": 4, "disagree": 0}, "on_each_pair's_order": {"agree": 6, "disagree": 0}, "mean_difference": -0.0125, "mean_absolute_difference_as_percent_of_the_mean_size": 0.3, "mean_absolute_difference_in_changes_between_members_as_percent_of_their_mean_size": 5.5}, "CCSD(T) against ωB97M-V": {"on_each_member's_sign": {"agree": 4, "disagree": 0}, "on_each_pair's_order": {"agree": 6, "disagree": 0}, "mean_difference": 0.03, "mean_absolute_difference_as_percent_of_the_mean_size": 0.3, "mean_absolute_difference_in_changes_between_members_as_percent_of_their_mean_size": 2.2}}}, {"quantity": "the threshold at 0 K of dissociative attachment, with the electron on what remains, in eV", "methods_and_checks": ["A threshold is the least energy that an electron has to bring for the parts at rest, with no barrier or resonance calculated, and a negative one means that the step gives out energy. Single points in PySCF, in a triple-zeta basis with diffuse functions (quadruple zeta for CCSD(T)), on ωB97X-D3(BJ) structures, with a shared spin–orbit shift and, unless the value is vertical, zero-point energy. A member may never have been made. Each ion has the lowest form that any start reached. Other isomers weren't searched for, and may lie lower. Thresholds of attachment aren't checked against measurements."], "members": [{"member": "e⁻ + GeCl → Ge⁻ + Cl", "ωB97M-V": 2.91, "PBE0-D3(BJ)": 2.78, "r²SCAN-D4": 2.73, "B2GP-PLYP-D3(BJ)": 2.87, "CCSD(T)": 2.7}, {"member": "e⁻ + GeCl(NH2) → Ge(NH2)⁻ + Cl", "ωB97M-V": 4.04, "PBE0-D3(BJ)": 3.89, "r²SCAN-D4": 3.86, "B2GP-PLYP-D3(BJ)": 3.99, "CCSD(T)": 3.91}, {"member": "e⁻ + GeCl(NH2)3 → Ge(NH2)3⁻ + Cl", "ωB97M-V": 2.74, "PBE0-D3(BJ)": 2.82, "r²SCAN-D4": 2.78, "B2GP-PLYP-D3(BJ)": 2.77, "CCSD(T)": 2.73}], "agreement": {"margin": 0.05, "all methods": {"on_each_member's_sign": {"agree": 3, "disagree": 0}, "on_each_pair's_order": {"agree": 2, "disagree": 0, "too_close_to_tell": 1}}, "PBE0-D3(BJ) against ωB97M-V": {"on_each_member's_sign": {"agree": 3, "disagree": 0}, "on_each_pair's_order": {"agree": 2, "disagree": 0, "too_close_to_tell": 1}, "mean_difference": -0.0667, "mean_absolute_difference_as_percent_of_the_mean_size": 3.7, "mean_absolute_difference_in_changes_between_members_as_percent_of_their_mean_size": 17.7}, "r²SCAN-D4 against ωB97M-V": {"on_each_member's_sign": {"agree": 3, "disagree": 0}, "on_each_pair's_order": {"agree": 2, "disagree": 0, "too_close_to_tell": 1}, "mean_difference": -0.107, "mean_absolute_difference_as_percent_of_the_mean_size": 4.1, "mean_absolute_difference_in_changes_between_members_as_percent_of_their_mean_size": 16.9}, "B2GP-PLYP-D3(BJ) against ωB97M-V": {"on_each_member's_sign": {"agree": 3, "disagree": 0}, "on_each_pair's_order": {"agree": 3, "disagree": 0}, "mean_difference": -0.02, "mean_absolute_difference_as_percent_of_the_mean_size": 1.2, "mean_absolute_difference_in_changes_between_members_as_percent_of_their_mean_size": 6.2}, "CCSD(T) against ωB97M-V": {"on_each_member's_sign": {"agree": 3, "disagree": 0}, "on_each_pair's_order": {"agree": 2, "disagree": 0, "too_close_to_tell": 1}, "mean_difference": -0.117, "mean_absolute_difference_as_percent_of_the_mean_size": 3.6, "mean_absolute_difference_in_changes_between_members_as_percent_of_their_mean_size": 15.4}}}]}